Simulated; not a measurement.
{"formula": "SrRh5As2", "space_group": "Immm", "property": "orbital make-up of the electronic states", "method": {"name": "r²SCAN, with Löwdin's projections of the states", "program": "our DFT code", "known_error": "In our tests on 61 crystals, our DFT code and VASP agreed within 0.05 eV on a centre and 1 point on a share nine times in ten, but another choice of orbitals often changes a share by 10 to 60% of itself, and typically moves a centre by 0.1 eV, or by 0.3 for an early metal's d and 0.7 for a metal's p."}, "notes": ["Our DFT code projects the states on free atoms' orbitals, made orthogonal by Löwdin's method, and our own script averages over energy, so counts and shares are approximate.", "A shell's centre is the mean energy of the middle 80% of its filled states, over all its element's atoms, and its marks are the means around their 10% and 90% points. Its count includes its share of the bonds, so a formally empty shell has one too.", "Energies are from the Fermi level, and states are counted down to −12 eV, or −17 for As 4s and As 4p. A shell may have gaps between its marks, so its centre is a mean and needn't be a level. Weight in a distant band can pull a mark far out, and the centre too.", "Densities of states are of both spins, and are converged to about 5%, except beside narrow peaks and in dips. Those at the Fermi level are averaged over about 0.1 eV, so beside a steep edge they take in its tail.", "The rest of the states lies in shells that aren't named, such as most elements' outer s, or in no orbital, as between the atoms. Most metals' empty p shells aren't projected on, so their neighbours' counts and shares take in part of that weight.", "The empty d shell of Sr is projected on for the shares, and not for the counts.", "The d shell of Sr is wide enough to take in part of the neighbours' states, so its weight at the Fermi level can be too high."], "values": {"filled_shells": {"Rh 4d": {"electrons_per_atom": 8.3, "centre_eV": -2.35, "lower_mark_eV": -4.8, "upper_mark_eV": -0.6}, "As 4s": {"electrons_per_atom": 1.6, "centre_eV": -12.31, "lower_mark_eV": -12.8, "upper_mark_eV": -6.8}, "As 4p": {"electrons_per_atom": 3.4, "centre_eV": -4.93, "lower_mark_eV": -6.2, "upper_mark_eV": -1.8}}, "states_at_the_fermi_level_per_eV_per_atom": 0.51, "mean_states_per_eV_per_atom_in_ranges_from_the_fermi_level": {"−1.5 to 0 eV": 1.23, "−0.3 to 0 eV": 0.67, "0 to 0.3 eV": 0.51, "0 to 1.5 eV": 0.49}, "shares_at_the_fermi_level_percent": {"Rh 4d": 75, "As 4p": 10, "Sr 4d": 4, "As 4s": 2, "the rest": 8}, "states_at_the_fermi_level_per_eV_per_atom_of_its_element": {"Sr 4d": 0.17, "Rh 4d": 0.62, "As 4s": 0.046, "As 4p": 0.21}}, "structure": {"cell": {"a": 3.958, "b": 7.006, "c": 9.711}, "sites": [["Sr", "2a", 0, 0, 0], ["Rh", "2d", 0.5, 0, 0.5], ["Rh", "8l", 0, 0.1932, 0.3499], ["As", "4j", 0.5, 0, 0.2576]], "relaxed_in": "r²SCAN", "starting_structure": "a calculated one from the Alexandria database"}, "ground_state": {"method": "r²SCAN", "program": "our DFT code", "energy_above_hull_meV_per_atom": 28, "magnetic_order": "none"}, "notes_on_the_results": {"notes": ["Within 1.5 eV of the Fermi level the density of states, per eV and atom and averaged over about 0.1 eV, is highest (1.63) at −1.45 eV. Within 1.5 eV of the Fermi level it is lowest (0.35) at +0.90 eV."]}, "run_times": {"this_property": ["Our DFT code, r²SCAN single point with density of states, 2 runs (8 atoms, 10×10×10 k-mesh, 19×19×19 k-mesh for the density of states): 44 to 51 s each on 16 vCPUs (AMD EPYC).", "Of these, the runs added for the analysis of the shells (methods run: r²SCAN) used 12 vCPU-minutes.", "Of these, the runs added for the analysis of the Fermi level (methods run: r²SCAN) used 14 vCPU-minutes.", "A calculation may also rest on runs that weren't added for it."]}}